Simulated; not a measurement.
{"property": "how strain changes a hop's barrier", "host": "hexagonal La2O3", "formula": "La2O3", "defect": "an interstitial Zr", "symbol": "Zr_i", "method": "Plane-wave PAW DFT, in a supercell of 120 sites with one k-point away from Γ, Gaussian smearing of 0.01 eV and no symmetry, at 0 K and without vibrations, dispersion or spin–orbit coupling. The starts are the lowest form and the highest saddle of the lowest path for long-range travel that a search with elastic bands had found in r²SCAN, without strain and with an older build. r²SCAN relaxed the atoms to 0.005 eV/Å without strain, and to 0.01 at each strain of the series. The saddle, to twice those forces, came from a minimum-mode search that tested its curvature and order once but not its ends, and was mostly followed by relaxations across that mode and our own Newton steps along it. HSE06 and PBEsol each moved the atoms again, without strain. Each method has its own lattice and elastic constants, and its cutoff's middle is 570 eV in r²SCAN, 510 eV in HSE06 and 510 eV in PBEsol. Each relaxed cell was searched for lower electronic states, with an open shell's net spin held. A strained one starts from the unstrained structure and magnetic order, so another form may come lower under strain. Dipoles come from the stress less the perfect supercell's, averaged over the defect's own symmetry. Charged formation energies have Kumagai and Oba's correction, with r²SCAN's static permittivity and its slope in the strain. Their dipoles take the band edge's own slope, in place of the program's estimated offset. A barrier is a plain difference of energies.", "known_error": "This kind missed its check against measurements. The main methods missed five measured migration volumes, all small, by 93% of their mean size on average. Only one was in a host with a gap, germanium, where r²SCAN has the right sign but over twice the size. No saddle's anisotropy was checked. A migration volume can depend on the supercell's size, mostly in oxides and Ge. In r²SCAN a larger supercell changed 13 of 77 migration volumes by over 10% and 0.5 Å³, with a median of 19% among those. Ten of them were among the 32 in oxides, and two among the five in Ge.", "definitions": "Strain and stress are positive in tension. The conventional cell's a lies along x and its b in the plane of x and y, and tensors are listed as xx, yy, zz, yz, xz and xy. The elastic dipole is minus the formation energy's slope in the strain, with the atoms' chemical potentials fixed. The relaxation volume is that energy's slope in the pressure, where 1 Å³ is 6.24 meV/GPa. It's the crystal's change of volume at a fixed number of sites. An atom's listed neighbours are only its nearest, and may leave out bonds that are over about a tenth longer. A charged defect's values depend on where its electrons go, and have the Fermi level tied to the valence band's top unless they name the conduction band. Where a strain splits either edge, dipoles and slopes take its mean. In this host two valleys of the valence band's top are nearly level, so its slope is a blend of theirs. The barrier is the saddle's energy over the lowest form's, which needn't lie beside it, and leaves out the defect's formation. The migration dipole is the saddle's less the mean over the lowest form's orientations, and a positive migration volume means that pressure raises the barrier. Under biaxial strain the crystal is a film on the named plane with a free face, and under uniaxial stress a bar along the named direction with free sides, both by linear elasticity. Slopes are for the printed orientation under each equivalent plane or direction. The series takes at each sign the one that lowers the energy most, as if the defect could turn, and does so for the form and the saddle separately, so it gives the easiest copy of this hop, which needn't be enough for long-range travel. The barrier's slopes hold only while a strain splits the lowest form's orientations by less than kT.", "notes": ["Another saddle on the path lay within 0.15 eV of this one, and could become the highest under strain.", "This charge needn't be the stable one at a given Fermi level.", "Without strain, one such path runs only within one plane, or any equivalent one, and the search found none as low that spreads further.", "All the methods share a supercell and k-point that needn't have the host's symmetry. Where an unpaired electron has nearly equal orbitals to choose from, that can pick one or turn the dipole.", "At a biaxial strain of -2% in r²SCAN, the lowest form may have changed its form, as an atom moved 0.42 Å and its energy is 24 meV higher than the stresses account for.", "The series has no value for the saddle at a biaxial strain of -2%, since its run didn't finish."], "host_crystal": {"space_group": "P-3m1", "a_b_c_Å": {"r²SCAN": [3.935, 3.935, 6.127], "HSE06": [3.919, 3.919, 6.139], "PBEsol": [3.906, 3.906, 6.041]}, "volume_per_atom_Å3": {"r²SCAN": 16.43, "HSE06": 16.33, "PBEsol": 15.97}, "bulk_modulus_GPa": {"r²SCAN": 116, "HSE06": 117, "PBEsol": 117}, "elastic_constants_in_r²SCAN_GPa": {"C11": 212, "C12": 127, "C13": 85, "C14": 31, "C24": -31, "C33": 134, "C44": 64, "C56": 31, "C66": 43}, "band_gap_eV": {"r²SCAN": 4.23, "HSE06": 5.28, "PBEsol": 3.77}, "gap_under_pressure_meV_per_GPa": {"r²SCAN": 1.8, "HSE06": 5.2, "PBEsol": 2.1}}, "lowest_form": {"charge": 2, "net_spin_μB": 2, "structure_in_r²SCAN": {"point_group_within_0.04_Å": "3m", "in_words": "One Zr lies between the sites, with 7 O at 2.29 to 2.44 Å, 3 La at 2.92 Å and 3 La at 3.10 to 3.11 Å. The host's other largest moves are O by 0.36 Å, La by 0.33 Å, La by 0.33 Å and La by 0.32 Å. The largest moments, in μB, are 0.98 on Zr, 0.15 on La, 0.15 on La and 0.15 on La.", "nearest_atoms_Å": ["Zr 0.00 0.00 0.00", "O 0.00 2.19 0.66", "O -1.90 -1.10 0.66", "O 1.90 -1.10 0.66", "O 1.79 1.03 -1.09", "O 0.00 -2.07 -1.08", "O -1.79 1.03 -1.09", "O 0.00 0.00 2.44", "La 2.15 1.24 1.54", "La 0.00 -2.47 1.55", "La -2.15 1.24 1.54", "La -2.09 -1.21 -1.95", "La 2.09 -1.21 -1.95", "La 0.00 2.42 -1.95"]}, "Bader_charges_and_volumes_in_r²SCAN": "Zr +1.84 e and 11.7 Å³; the perfect host's La +2.09 e and 18.8 Å³; the perfect host's O -1.39 e and 14.8 Å³", "elastic_dipole_eV": {"r²SCAN": [8.9, 8.9, 10.6, 0.0, 0.0, 0.0], "HSE06": [9.8, 9.8, 9.8, 0.0, 0.0, 0.0], "PBEsol": [11.1, 11.1, 8.3, 0.0, 0.0, 0.0]}, "relaxation_volume_Å3": {"r²SCAN": 13.8, "HSE06": 13.4, "PBEsol": 12.8}, "relaxation_volume_with_the_Fermi_level_at_the_conduction_band_Å3": {"r²SCAN": 14.4, "HSE06": 15.0, "PBEsol": 13.4}}, "saddle": {"charge": 2, "net_spin_μB": 2, "structure_in_r²SCAN": {"point_group_within_0.04_Å": "1", "in_words": "One Zr lies between the sites, with 5 O at 2.14 to 2.29 Å and 2 La at 2.78 to 2.81 Å. One O has 1 Zr at 2.19 Å, 3 La at 2.34 to 2.47 Å and 1 La at 2.64 Å, and lies 1.06 Å from a site of O, which in the perfect crystal has 4 neighbours at a mean 2.39 Å. The host's other largest moves are O by 0.95 Å, La by 0.94 Å, La by 0.89 Å and O by 0.88 Å. The largest moments, in μB, are 0.92 on Zr, 0.22 on La and 0.19 on La.", "nearest_atoms_Å": ["O -0.43 -0.25 -0.97", "Zr 0.43 0.25 0.97", "O 1.44 0.67 2.81", "O 1.16 2.30 0.35", "O -1.73 0.69 1.55", "O -0.14 -1.87 1.62", "La -2.51 0.81 -0.74", "La -0.39 -2.61 -0.70", "La 1.76 0.80 -1.43", "La -0.52 -0.32 -3.61", "La -0.69 -0.40 3.44"]}, "Bader_charges_and_volumes_in_r²SCAN": "Zr +1.87 e and 13.5 Å³; O -1.39 e and 12.0 Å³", "elastic_dipole_eV": {"r²SCAN": [12.7, 9.7, 35.3, -2.3, -0.2, -1.0], "HSE06": [15.1, 11.6, 34.0, -2.5, -0.4, -0.7], "PBEsol": [15.0, 11.5, 33.8, -2.2, -0.6, -0.9]}, "relaxation_volume_Å3": {"r²SCAN": 36.7, "HSE06": 35.7, "PBEsol": 36.4}, "relaxation_volume_with_the_Fermi_level_at_the_conduction_band_Å3": {"r²SCAN": 37.3, "HSE06": 37.3, "PBEsol": 37.1}}, "hop": {"largest_moves_between_its_ends": "O by (-0.8, 0.0, 0.3) Å", "barrier_eV": {"r²SCAN": 2.15, "HSE06": 2.07, "PBEsol": 2.21}, "migration_dipole_eV": {"r²SCAN": [3.8, 0.8, 24.8, -2.3, -0.2, -1.0], "HSE06": [5.3, 1.8, 24.3, -2.5, -0.4, -0.7], "PBEsol": [3.8, 0.4, 25.5, -2.2, -0.6, -0.9]}, "migration_volume_Å3": {"r²SCAN": 22.9, "HSE06": 22.3, "PBEsol": 23.6}, "slopes_of_the_barrier": {"meV_per_%_of_biaxial_strain": {"(0 0 1)": {"r²SCAN": 270, "HSE06": 222, "PBEsol": 288}}, "meV_per_%_of_strain_under_uniaxial_stress": {"[1 0 0]": {"r²SCAN": 9, "HSE06": -14, "PBEsol": 13}, "[1 1 0]": {"r²SCAN": 85, "HSE06": 71, "PBEsol": 87}, "[0 1 0]": {"r²SCAN": 61, "HSE06": 56, "PBEsol": 71}}}, "classical_rates_with_an_assumed_prefactor_of_1e13_per_s": {"at_400_°C": {"log10_of_hops_per_s": {"r²SCAN": -3.1, "HSE06": -2.5, "PBEsol": -3.5}, "factor_at_1_GPa_of_pressure": {"r²SCAN": 0.085, "HSE06": 0.091, "PBEsol": 0.079}, "range_of_the_methods_in_decades": 1.1}}}, "agreement_of_the_methods": "Each of the defect's volumes and slopes has 3 methods. Of the 9 that aren't close to zero, they differ on the sign of 1 (the uniaxial slope for the barrier on [1 0 0]), and their range is a median 11% of the largest size.", "series_in_r²SCAN": {"hydrostatic_pressure": {"volume_change_%": [-1.5, 0.0, 1.5], "pressure_GPa": [1.79, 0.0, -1.68], "lowest_form": {"mean_distance_from_Zr_to_its_7_nearest_O_Å": [2.329, 2.331, 2.333]}, "saddle": {"mean_distance_from_Zr_to_its_5_nearest_O_Å": [2.232, 2.231, 2.23]}, "barrier_eV": [2.41, 2.154, 1.912]}, "biaxial_strain_on_(0 0 1)": {"strain_%": [-2.0, -1.0, 0.0, 1.0, 2.0], "stress_GPa": [-5.02, -2.41, 0.0, 2.2, 4.2], "volume_change_per_unit_strain": 0.73, "lowest_form": {"mean_distance_from_Zr_to_its_7_nearest_O_Å": [2.389, 2.327, 2.331, 2.339, 2.348]}, "saddle": {"mean_distance_from_Zr_to_its_5_nearest_O_Å": [null, 2.228, 2.231, 2.232, 2.232]}, "barrier_eV": [null, 1.874, 2.154, 2.41, 2.635]}, "uniaxial_stress_along_[1 0 0]_unless_another_is_named": {"strain_%": [-1.0, 0.0, 1.0], "stress_GPa": [-0.89, 0.0, 0.87], "volume_change_per_unit_strain": 0.14, "lowest_form": {"mean_distance_from_Zr_to_its_7_nearest_O_Å": [2.33, 2.331, 2.332]}, "saddle": {"direction": ["[1 1 0]", null, "[1 0 0]"], "mean_distance_from_Zr_to_its_5_nearest_O_Å": [2.233, 2.231, 2.239]}, "barrier_eV": [2.053, 2.154, 2.156]}}, "run_times": ["r²SCAN relaxation and search for lower states of the perfect supercell, in the DFT code (120 atoms): 177 s on 8 vCPUs (AMD EPYC).", "r²SCAN relaxation and search for lower states, in the DFT code (121 atoms): 421 s on 8 vCPUs (Intel Xeon).", "r²SCAN relaxations and searches for lower states under strain of the perfect supercell, in the DFT code, 4 runs (120 atoms): 315 to 698 s each on 8 vCPUs (AMD EPYC).", "r²SCAN relaxations and searches for lower states under strain, in the DFT code (121 atoms): 2,698 s on 8 vCPUs (Intel Xeon).", "r²SCAN saddle search and search for lower states, in the DFT code (121 atoms): 2,549 s on 8 vCPUs (Intel Xeon).", "r²SCAN saddle searches and searches for lower states under strain, in the DFT code (121 atoms): 8,845 s on 8 vCPUs (AMD EPYC 9755).", "HSE06 relaxation and search for lower states of the perfect supercell, in the DFT code (120 atoms): 48 s on one H200.", "HSE06 relaxation and search for lower states, in the DFT code (121 atoms): 33 s on one H100.", "HSE06 saddle search and search for lower states, in the DFT code (121 atoms): 58 s on one H100.", "PBEsol relaxation and search for lower states of the perfect supercell, in the DFT code (120 atoms): 154 s on 8 vCPUs (AMD EPYC).", "PBEsol relaxation and search for lower states, in the DFT code (121 atoms): 281 s on 8 vCPUs (AMD EPYC 9755).", "PBEsol saddle search and search for lower states, in the DFT code (121 atoms): 719 s on 8 vCPUs (AMD EPYC 9755)."]}